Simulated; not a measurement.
{"formula": "SrMgGa2", "space_group": "Pnma", "property": "optical response and colour of a metal", "method": {"name": "r²SCAN", "program": "dft", "known_error": "In our tests on 21 metals, its reflectance near 633 nm missed the measured one by 4 percentage points in the median, but by 19 to 28 in copper, TiN and AuAl₂, and in an earlier test by 38 in VN."}, "notes": ["The spectrum is that of independent particles, without local fields or spin–orbit coupling. The free electrons' damping isn't calculated, but taken as 0.1 eV. The transitions between bands are smeared by 0.1 eV, and their lifetimes, which would smooth peaks and dips, are left out.", "A reflectance is a flat surface's at normal incidence, and the colour is that of its mirror reflection in daylight. They and ε are means over polarisations. The film is free-standing and has that mean ε, and the sunlight is AM1.5G. The sphere is far smaller than the wavelength, and a value for a range is a mean over photon energy. The dip is the lowest clear local minimum from 390 to 750 nm, and its place is only rough.", "The lowest plasmon is taken as the first energy at which ε₁ rises through zero with an ε₂ under 2, or under 5 if that zero is sharp. The strongest peak of energy loss can lie far higher. Over 8 eV ε₁ often grazes zero, so the plasmon can be many eV wide, and another zero could have counted. Its energy hasn't been tested against measurement."], "values": {"unscreened_plasma_energy_of_free_electrons_eV": 3.07, "least_unscreened_plasma_energy_over_polarisations_eV": 2.34, "polarisation_of_plasmon_and_onset": "along b", "lowest_plasmon_eV": 11.61, "interband_onset_eV": null, "reflectance_percent": {"450 nm": 52, "550 nm": 47, "633 nm": 48, "650 nm": 48}, "permittivity_at_633_nm": {"ε1": 2.9, "ε2": 16}, "dip_in_reflectance": {"wavelength_nm": 690, "reflectance_percent": 47}, "interband_ε2": {"0.5 eV": 55, "0.75 eV": 35, "1 eV": 25, "1.25 eV": 19, "1.5 eV": 17, "2 eV": 16, "3 eV": 14, "5 eV": 4.7}, "colour_CIELAB": {"L*": 75, "a*": 2, "b*": -4, "C*": 4}, "sunlight_absorbed_by_an_opaque_piece_percent": 46, "daylight_through_a_10_nm_film_percent": 27, "width_of_hyperbolic_range_eV": 0.0, "absorption_of_a_small_sphere_in_water_um2_per_um3": {"400 to 700 nm": 16, "700 to 1350 nm": 7.4}, "mean_interband_ε2_from_800_to_2500_nm": 28}, "structure": {"cell": {"a": 8.33, "b": 4.277, "c": 11.207}, "sites": [["Sr", "4c", 0.1304, 0.25, 0.132], ["Mg", "4c", 0.5018, 0.25, 0.8893], ["Ga", "4c", 0.178, 0.25, 0.8258], ["Ga", "4c", 0.2293, 0.25, 0.4243]], "relaxed_in": "r²SCAN", "starting_structure": "a calculated one from the Alexandria database"}, "ground_state": {"method": "r²SCAN", "program": "dft", "energy_above_hull_meV_per_atom": 30, "magnetic_order": "none"}, "notes_on_the_results": {"notes": ["The free electrons' plasma energy is 3.07 eV (2.3 along a, 3.8 along b and 2.9 along c). The plasmon is given for light polarised along b, where the crystal conducts best. That polarisation's ε₁ first rises through zero at 1.60 eV, but with an ε₂ of 16 that is too damped to count as a plasmon. The lowest zero that is sharp, or has little loss, is the plasmon at 11.61 eV.", "For light polarised along b, the ε₂ of the transitions between bands is already over 1 at 0.3 eV, the lowest energy that is looked at, so no onset is given. A clear window, in which it stays under 1 just above the plasmon, is looked for only where the plasmon lies under 5 eV.", "At 633 nm, by axis, ε is 5.1 + 19i along a, 4.6 + 18i along b and −0.82 + 11i along c. Depending on the polarisation, it reflects 49% along a, 48% along b and 46% along c, a contrast of 3 points.", "The absorption of a small sphere of it in water has no strong, clear peak between 0.5 and 5 eV, but rises to 112 μm² per μm³ by 5 eV. The sphere's plasmon needs ε₁ near −3.5 and a small ε₂.", "From 1.06 eV to 2.15 eV, ε₁ is negative for one polarisation and positive for another, and that is the widest of several such stretches. But to count as hyperbolic it has to be larger in size than ε₂ in both, and no such range is 0.05 eV wide. Within that stretch it comes nearest at 1.27 eV, where ε is 6.9 + 18i along a, −2.3 + 22i along b and −7.5 + 20i along c."]}, "run_times": {"this_property": ["r²SCAN single point with independent-particle optics (16 atoms, 144 k-points, 72-point k-mesh for the optics, 227 bands, k·p interpolation between the k-points): 2.1 min on 4 vCPUs (AMD EPYC)."]}}